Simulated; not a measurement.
{"step": "CH3CN* → CH2CN* + H*", "face": "CoSi(100)", "about": "Part of a network of reactions for the thermal atomic layer deposition of CoSi on itself. The slab was cut from the crystal at rev-vdW-DF2's lattice (a = 4.419 Å), and is 7.5 Å thick, with its lowest 50% of atoms held and Co and Si outermost. In rev-vdW-DF2 it had the lowest surface energy, by only 1 to 3%, of 29 endings of 6 low-index faces that aren't polar, each in its smallest cell, at chemical potentials midway between those of the film's equilibria with its two neighbouring solids. In rev-vdW-DF2's tests of this slab with Cl, CO and an adatom, a finer k-mesh than the energies' moved an energy of adsorption by up to 0.008 eV (0.5%), a wider cell (where the site was the same) by 0.005 eV (0.3%), and more held layers by 0.01 eV (0.7%), where the percentages are of those energies' mean size. The clean slab has no moment in rev-vdW-DF2, but r²SCAN+rVV10 has a magnetic state that is 20 meV an atom lower, which isn't used.", "method": "Plane-wave PAW DFT in our DFT code. rev-vdW-DF2 made the structures and vibrations, from starts that learned potentials proposed, and r²SCAN+rVV10, optB88-vdW and RPBE are single points on those structures. optB88-vdW is close kin to rev-vdW-DF2, so their agreement shows little, and RPBE has no dispersion, so it binds large fragments too weakly. A star marks what is adsorbed. Each fragment is alone in its cell on a clean face, where a film that grows is crowded and rough. Energies are electronic, with no zero-point energy unless they say so. The slab is Co48Si48, with its lowest 48 atoms held, in a cell of 1.17 nm² by 25 Å, with a dipole correction. Its k-mesh is 2×2 shifted for structures and 3×3 for energies, which are extrapolated from a Gaussian smearing of 0.2 eV. Each energy had a search for lower electronic states. rev-vdW-DF2's also tested for a magnet, and the other methods have spin only where it found one. Wavenumbers are with the slab held still, so by the reduced mass the stretch of a bond to one of its atoms is too low, by up to about half where that atom is much the lighter. Reactants and products are each at their lowest found, and apart, from runs that aren't among those timed here. Free molecules and solids were relaxed in rev-vdW-DF2 too, in cells and meshes of their own, and each method has one cutoff for them and the slab. Atoms count as bonded within 1.22 times the sum of their covalent radii plus 0.1 Å, and hollows of different stacking aren't told apart.", "search": "The learned potential PET-MAD began 18 scans and 40 guesses with the bonds half made, and refined the lowest, which it also tried at 24 other places. Another learned potential climbed from 32 copies of the lowest tops. DFT tried 4 of the lowest paths, and a lower one may exist. Moves between sites and conformers are taken to be faster than the step. One calculator jumped between all these structures, which is the likely cause of any warning on its trajectory's energy.", "known_errors": ["Against 15 barriers of small molecules on Ru, Rh, Ir and NiAl, derived from measurements (three are those of functionals that match molecular beams, one of them RPBE), the mean absolute error was 0.41 eV (46% of the mean size) in rev-vdW-DF2, 0.50 (55%) in r²SCAN+rVV10, 0.35 (39%) in optB88-vdW and 0.16 (18%) in RPBE. On average rev-vdW-DF2 put the 7 from the gas 0.56 eV (77%) too low, the 5 splittings on the surface 0.29 eV (31%) too low and the 3 recombinations 0.28 eV (22%) too high. In rev-vdW-DF2, 29 differences between them of over 0.2 eV (0.87 on average) were 58% off, and 86% had the right sign. So rev-vdW-DF2 missed our pass mark (0.2 eV and 25%, with differences under 50% off and 85% right in sign). RPBE met it. Trends between faces are barely tested. No measured case had a halogen, a precursor or a large ligand, or was on Mo or a silicide.", "A random 162 steps were searched again on PET-MAD alone, about three times as hard and from another seed. In rev-vdW-DF2 its top was over 0.1 eV lower (about 14% of a typical barrier) in 24, and that much higher in 11. Only 10 of the lower ones were converged saddles that lead to the products, and those were at most 0.5 eV lower.", "As a test of the program alone, VASP made r²SCAN+rVV10 single points on the same structures for 1099 steps of smaller fragments without spin. Its barriers differed from our DFT code's by a mean 0.004 eV (0.6% of their mean size), and by at most 0.03."], "outcome": "The top is a saddle that was converged on DFT's forces, with a negative curvature along its mode. DFT relaxations from its two sides gave the structures before and after it. Those could stop at 0.05 eV/Å, so either may be a shelf and no true minimum.", "top_above_the_reactants_eV": {"rev-vdW-DF2": 1.07, "r²SCAN+rVV10": 1.19, "optB88-vdW": 1.09, "RPBE": 1.21, "range": "0.14 eV, 12% of their mean size (0.12 eV without RPBE)"}, "top_above_the_free_molecule_eV": {"rev-vdW-DF2": -0.24, "r²SCAN+rVV10": -0.33, "optB88-vdW": -0.17, "RPBE": 0.64, "range": "0.97 eV, 281% of their mean size (0.16 eV without RPBE)", "signs": "differ, but only by RPBE's"}, "reaction_energy_eV": {"rev-vdW-DF2": 0.49, "r²SCAN+rVV10": 0.59, "optB88-vdW": 0.47, "RPBE": 0.63, "range": "0.16 eV, 29% of their mean size (0.12 eV without RPBE)", "signs": "agree"}, "rates": {"about": "By transition-state theory, at kT/h over the highest in free energy of the top and the two sides, with no tunnelling, diffusion or count of equivalent paths. Where two fragments meet, a constant is per site, and is to be multiplied by both coverages. The adsorbate's atoms vibrate harmonically on a rigid slab, with imaginary modes and those under 50 cm⁻¹ raised to that, which understates the entropy of what is loosely bound.", "°C": [200, 300, 400], "forward": {"rev-vdW-DF2_zero_point_change_to_the_top_eV": -0.15, "rev-vdW-DF2_prefactor_over_the_top_at_300_°C_per_s": "2.7e+12", "log10_rate_constant_per_s": {"rev-vdW-DF2": [2.6, 4.4, 5.6], "r²SCAN+rVV10": [1.3, 3.3, 4.7], "optB88-vdW": [2.3, 4.1, 5.4], "RPBE": [1.0, 3.1, 4.5], "range": [1.6, 1.3, 1.1], "range_without_RPBE": [1.3, 1.1, 0.9]}}, "backward": {"rev-vdW-DF2_zero_point_change_to_the_top_eV": -0.02, "rev-vdW-DF2_prefactor_over_the_top_at_300_°C_per_s": "1.3e+13", "log10_rate_constant_per_s": {"rev-vdW-DF2": [7.1, 8.2, 9.0], "r²SCAN+rVV10": [6.9, 8.0, 8.8], "optB88-vdW": [6.6, 7.8, 8.6], "RPBE": [7.0, 8.1, 8.9], "range": [0.5, 0.4, 0.4], "range_without_RPBE": [0.5, 0.4, 0.4]}}, "from_the_gas": {"about": "Of an ideal gas that is trapped at every collision, and then either leaves or takes this step, on 15 sites a nm².", "collisions_per_site_and_s_at_10_Pa": [13000.0, 11000.0, 11000.0], "log10_chance_per_collision": {"rev-vdW-DF2": [-0.7, -1.1, -1.4], "r²SCAN+rVV10": [-0.2, -0.5, -0.8], "optB88-vdW": [-1.4, -1.7, -1.9], "RPBE": [-9.9, -8.8, -8.0], "range": [9.7, 8.3, 7.2], "range_without_RPBE": [1.2, 1.2, 1.1]}}}, "in_rev-vdW-DF2": {"apart": {"CH3CN*": "C to 1 Co; N to 1 Co and 1 Si", "CH2CN*": "C to 1 Co; N to 1 Co", "H*": "H to 1 Co and 1 Si"}, "along_the_path": {"before": {"eV_against_the_top_on_the_structures_mesh": -1.03, "parting_C1–H4_Å": 1.1, "bonded": "N to 1 Co"}, "top": {"eV_against_the_top_on_the_structures_mesh": 0.0, "parting_C1–H4_Å": 1.56, "bonded": "C to 1 Co; H to 1 Co; N to 1 Co"}, "after": {"eV_against_the_top_on_the_structures_mesh": -0.35, "parting_C1–H4_Å": 2.35, "bonded": "C to 1 Co; H to 1 Co and 1 Si; N to 1 Co"}}, "at_the_top": {"bonds_to_the_slab_Å": {"C1–Co(s)": [2.31], "H4–Co(s)": [1.54], "N6–Co(s)": [1.94]}, "own_bonds_Å": {"C1–H2": 1.1, "C1–H3": 1.09, "C1–C5": 1.42, "C5–N6": 1.18}, "bader_charge_e": -0.42, "bader_charges_e": {"C1": -0.04, "H2": 0.07, "H3": 0.08, "H4": -0.07, "C5": 0.8, "N6": -1.26}, "work_function_eV": {"clean": 4.79, "with_it": 4.45}, "d_band_centre_of_the_bonded_atoms_when_clean_eV": -1.05, "largest_move_of_a_slab_atom_Å": 0.23, "wavenumbers_cm-1": "873i 115 152 171 273 286 363 388 508 713 982 1021 1101 1382 1829 2079 2970 3044", "structure_Å": "C1 0.00 0.00 2.31; H2 0.28 -0.75 3.06; H3 -0.97 0.44 2.58; H4 -0.08 -1.26 1.39; C5 1.02 0.97 2.14; N6 1.82 1.74 1.76; Co(s) -0.49 -0.51 0.11; Co(s) 2.54 2.49 0.11"}}, "notes": ["No barrier was sought between the gas and its adsorbed state."], "run_times": ["a search for a fragment's poses with the learned potential PET-MAD (102 atoms): 702 s on 16 vCPUs (AMD EPYC).", "a search for a step's saddles with the learned potential PET-MAD (102 atoms): 1,432 s on 16 vCPUs (AMD EPYC).", "rev-vdW-DF2 search for a saddle and its ends in our DFT code, with the learned potential PET-MAD choosing the steps, 2 runs (102 atoms): 545 to 784 s each on 16 vCPUs (AMD EPYC).", "rev-vdW-DF2 relaxation of a slab in our DFT code (96 atoms): 26 s on 16 vCPUs (AMD EPYC).", "rev-vdW-DF2 single point on a slab in our DFT code, with a search for lower electronic states, 3 runs (96 to 102 atoms): 18 to 539 s each on 16 vCPUs (AMD EPYC).", "r²SCAN+rVV10 single point on a slab in our DFT code, with a search for lower electronic states, 2 runs (96 to 102 atoms): 173 to 191 s each on 16 vCPUs (AMD EPYC).", "optB88-vdW single point on a slab in our DFT code, with a search for lower electronic states, 2 runs (96 to 102 atoms): 42 to 69 s each on 16 vCPUs (AMD EPYC).", "RPBE single point on a slab in our DFT code, with a search for lower electronic states, 2 runs (96 to 102 atoms): 36 to 74 s each on 16 vCPUs (AMD EPYC, Intel Xeon).", "searches for saddles and their ends with a learned potential, and not DFT (102 atoms): 35 s on one shared H100.", "rev-vdW-DF2 force constants of an adsorbate by finite differences in our DFT code (102 atoms): 641 s on 16 vCPUs (AMD EPYC)."]}